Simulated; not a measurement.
{"formula": "Ag2PdAlF6", "space_group": "P-1", "property": "relaxed structure and formation energy", "method": {"name": "r²SCAN", "program": "dft", "known_error": "On oxides and halides in our tests, it missed measured formation enthalpies by 0.07 eV per atom and volumes by 1% on average. Its competing phases and elements may have used any of our builds. Put on one zero, their energies agreed within 0.13 meV per atom in nine of ten, but about one magnetic run in fifty ended in another state."}, "notes": ["A learned potential took the relaxation's first steps, and DFT finished it. No distortion of lower symmetry was looked for, except any that an order of spins or orbitals brings, so the crystal may be unstable against one.", "The hull is built from a list of measured and predicted phases of these elements, in the same method. Most of those were relaxed by a learned potential and then loosely by DFT, which in a few left the potential's cell as it was.", "In our tests the cohesive energies of 22 transition metals missed by 0.4 eV per atom on average, and a compound carries its elements' errors in proportion.", "A label such as F1 counts that element's sites, in the structure's order.", "The formation energy is relative to fcc Ag, fcc Pd (ferromagnetic in r²SCAN, unlike the real metal; the moments lower that metal by about 10 meV per Pd atom), fcc Al and F₂ molecules.", "Our list of phases has no other structure of this formula, so none was compared.", "Its gap is called direct or indirect in the zone of the magnetic cell, which is twice as large as the crystal's primitive cell and folds its bands.", "r²SCAN can choose the wrong magnetic order, or give one to a crystal that really has none."], "caution": "Some of these results are doubtful; see the notes after them.", "values": {"formation_energy_eV_per_atom": -2.188, "energy_above_hull_meV_per_atom": 60, "cohesive_energy_eV_per_atom": 4.06, "band_gap_eV": 1.37, "gap_is_direct": false, "least_direct_gap_eV": 1.54, "density_g_per_cm3": 6.01, "volume_Å3_per_atom": 12.79, "magnetic_order": "antiferromagnetic", "kind_of_order_is_decided_in_this_method": true, "net_moment_μB_per_formula_unit": 0.0, "dimensions_of_bonding": 3, "is_polar": false, "nearest_neighbours_Å": {"Al–F": 1.78, "Pd–F": 2.15, "Ag–F": 2.37}, "neighbours": {"Ag": "5 F at 2.37 to 2.58 Å, 1 Ag at 2.84 Å and 1 Pd at 2.87 Å [1 more F at 3.03 Å]", "Pd": "4 F (2 at 2.15 and 2 at 2.24 Å) and 2 Ag at 2.87 Å [PdF₄ square, angles 84 to 96°]", "Al": "6 F (2 at 1.78, 2 at 1.81 and 2 at 1.84 Å) [AlF₆ octahedron]", "F1": "1 Al at 1.81 Å, 1 Pd at 2.15 Å (Al–F–Pd 139°) and 1 Ag at 2.49 Å", "F2": "1 Al at 1.78 Å and 2 Ag at 2.37 and 2.45 Å", "F3": "1 Al at 1.84 Å, 1 Pd at 2.24 Å and 2 Ag at 2.43 and 2.58 Å"}, "shortest_distances_of_other_pairs_Å": {"Ag–Al": 3.41, "Pd–Al": 3.63}, "lowest_mixture_of_other_formulas": [{"formula": "Ag2AlF5", "space_group": "Immm", "share_of_atoms": 0.8, "formation_energy_eV_per_atom": -2.545, "structure_is_from": "Alexandria"}, {"formula": "PdF2", "space_group": "Pa-3", "share_of_atoms": 0.15, "formation_energy_eV_per_atom": -1.412, "structure_is_from": "the Materials Project"}, {"formula": "Pd", "share_of_atoms": 0.05}], "energy_above_that_mixture_meV_per_atom": 60}, "structure": {"cell": {"a": 5.101, "b": 5.279, "c": 5.475, "alpha": 65.44, "beta": 73.57, "gamma": 88.71}, "sites": [["Ag", "2i", 0.1974, 0.8092, 0.4822], ["Pd", "1a", 0, 0, 0], ["Al", "1e", 0.5, 0.5, 0], ["F", "2i", 0.2471, 0.38, 0.8864], ["F", "2i", 0.2519, 0.4306, 0.3302], ["F", "2i", 0.4041, 0.8567, 0.8419]], "relaxed_in": "r²SCAN", "before_relaxation": {"source": "a calculated one from the Alexandria database", "space_group": "P-1", "cell": {"a": 5.161, "b": 5.376, "c": 5.605, "alpha": 65.98, "beta": 74.23, "gamma": 89.32}, "sites": [["Ag", "2i", 0.1939, 0.8088, 0.4805], ["Pd", "1a", 0, 0, 0], ["Al", "1e", 0.5, 0.5, 0], ["F", "2i", 0.2479, 0.374, 0.8872], ["F", "2i", 0.2534, 0.4376, 0.3216], ["F", "2i", 0.4021, 0.852, 0.8386]]}}, "notes_on_the_results": {"notes": ["Through its 5 F, Ag shares edges with 2 Ag and 1 Al, and corners with 3 Pd and 3 Al. Through its 4 F, Pd shares corners with 6 Ag and 4 Al. Through its 6 F, Al shares edges with 2 Ag, and corners with 6 Ag and 4 Pd.", "The PdF₂ in the mixture lies 2 meV per atom below its usual form, which is in space group P4_2/mnm (COD 2310524).", "Without a U, the gap in r²SCAN of a compound with moments on an open d shell can be several times too narrow."]}, "run_times": {"relaxation_and_ground_state": ["The learned potential PET-MAD, first guess at the structure, which DFT may not use (10 atoms): 15 s on 4 vCPUs (AMD EPYC).", "r²SCAN single point, 7 runs (10 atoms): from 7 s (80 k-points, light settings) to 15 s (80 k-points, spin-polarised) on 4 vCPUs (AMD EPYC), summing to 89 s.", "r²SCAN single point, 11 runs (spin-polarised): from 6 s (20 atoms, 40 k-points, light settings) to 27 s (20 atoms, 168 k-points) on 16 vCPUs (AMD EPYC), summing to 2.2 min.", "r²SCAN relaxation (10 atoms, 80 k-points, spin-polarised, 7 steps): 12 s on 16 vCPUs (AMD EPYC).", "r²SCAN single point with band energies, 2 runs (20 atoms, 168 k-points, spin-polarised): 29 s (bands at 29 k-points) and 46 s (bands at 142 k-points) on 16 vCPUs (AMD EPYC).", "Together these used 66 vCPU-minutes."]}}